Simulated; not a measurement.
{"formula": "TaNb3V8", "space_group": "P3m1", "property": "Bader charges", "method": {"name": "r²SCAN, with Bader's analysis of the density", "program": "our DFT code", "known_error": "In our tests on over 100 crystals, our DFT code's and VASP's mean charges of an element differed by 0.01 e in the median, and by about 0.3 e at most, in perchlorates, where our DFT code's match a calculation with all the electrons."}, "notes": ["Sites are numbered by element in the order of the structure's list, and are given only where an element's atoms differ by 0.05 e or more.", "A Bader charge is not an oxidation state: in a salt it's usually smaller, and in an alloy it also counts how the atoms share the space.", "Our own script averages the atoms' charges, and gives any maximum of the density on a bond between two like atoms of a non-metal or metalloid to those atoms.", "Electrons between the atoms, as in an electride, count as an atom's unless the density has a maximum there.", "The values leave out spin–orbit coupling."], "values": {"mean_charges_e": {"Ta": 0.14, "Nb": 0.41, "V": -0.17}, "charges_of_unlike_sites_e": {"Nb1": 0.41, "Nb2": 0.38, "Nb3": 0.44, "V1": -0.27, "V2": -0.21, "V3": -0.14, "V4": -0.16}, "mean_basin_volumes_Å3": {"Ta": 18.5, "Nb": 17.0, "V": 13.9}}, "structure": {"cell": {"a": 5.082, "c": 8.065}, "sites": [["Ta", "1a", 0, 0, 0], ["Nb", "1a", 0, 0, 0.3755], ["Nb", "1b", "1/3", "2/3", 0.4993], ["Nb", "1b", "1/3", "2/3", 0.8772], ["V", "1c", "2/3", "1/3", 0.4376], ["V", "1c", "2/3", "1/3", 0.9378], ["V", "3d", 0.4974, 0.5026, 0.1871], ["V", "3d", 0.8361, 0.1639, 0.6885]], "relaxed_in": "r²SCAN", "starting_structure": "a calculated one from the Open Quantum Materials Database"}, "ground_state": {"method": "r²SCAN", "program": "our DFT code", "energy_above_hull_meV_per_atom": 0, "magnetic_order": "none"}, "run_times": {"this_property": ["Our DFT code, r²SCAN single point with Bader charges (12 atoms, 600 k-points): 56 s on 4 vCPUs (AMD EPYC)."]}}